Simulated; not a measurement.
{"formula": "Nb2FeRh9", "space_group": "P4/mmm", "property": "plasma frequency and Fermi velocity", "method": {"name": "r²SCAN", "program": "The DFT code and BoltzTraP2 26.3.1", "known_error": "In our tests on 28 metals, its plasma frequencies missed the measured ones by 13% in the median and were mostly too high, most of all in the magnets Fe and FeSn, at 1.7 and 2.6 times the measured."}, "notes": ["BoltzTraP2 interpolated the bands from 767 irreducible k-points. The sums over the Fermi surface are at 300 K, without spin–orbit coupling. The plasma frequency is Drude's, unscreened. All electrons are taken to have one mean free path λ, which isn't calculated. Correlations that make electrons heavier are left out.", "These are the figures of the magnetic order that is given, and can change much with that order.", "The remaining notes are on the crystal's structure and ground state.", "r²SCAN puts the magnetic metals Cr, Fe and Co too low in energy beside many of their compounds, so one that has been made can seem unstable, most of all where that element is among its competing phases.", "r²SCAN can give a metal moments that are too large, or that the real one lacks, and can choose the wrong order."], "caution": "The crystal's structure or ground state is in some doubt; see the notes after the results.", "values": {"plasma_frequency_eV": 5.06, "rms_fermi_velocity_1e5_m_per_s": 4.8, "resistivity_times_mean_free_path_1e-16_ohm_m2": 9.84, "lowest_plasma_frequency_eV": 4.32, "highest_plasma_frequency_eV": 5.39, "resistivity_times_mean_free_path_along_best_axis_1e-16_ohm_m2": 8.68, "resistivity_times_mean_free_path_along_worst_axis_1e-16_ohm_m2": 13.4, "spin_polarisation_of_current_percent": -3}, "structure": {"cell": {"a": 3.845, "c": 11.487}, "sites": [["Nb", "2g", 0, 0, 0.3289], ["Fe", "1a", 0, 0, 0], ["Rh", "1c", 0.5, 0.5, 0], ["Rh", "2e", 0, 0.5, 0.5], ["Rh", "2h", 0.5, 0.5, 0.3324], ["Rh", "4i", 0, 0.5, 0.1635]], "relaxed_in": "r²SCAN", "starting_structure": "a calculated one from the Alexandria database"}, "ground_state": {"method": "r²SCAN", "program": "dft", "energy_above_hull_meV_per_atom": 12, "magnetic_order": "ferromagnetic", "kind_of_order_is_decided_in_this_method": false}, "notes_on_the_results": {"notes": ["The plasma frequency is 5.39 eV in the ab plane and 4.32 along c, with a root mean square of 5.06.", "The resistivity times λ is 8.68 × 10⁻¹⁶ Ω m² in the ab plane and 13.4 along c, with a harmonic mean of 9.84.", "The mean plasma frequency is 3.52 eV for the majority spin and 3.63 eV for the minority spin, which add in squares. In these sums the two spins have 0.33 and 0.27 states per eV and atom, with root-mean-square velocities of 4.51 and 5.14 × 10⁵ m/s. With one relaxation time, the current's spin polarisation is 3%, in favour of the minority spin.", "The remaining notes are on the crystal's structure and ground state.", "The magnetic order is undecided, since the lowest states are too close to rank with confidence."]}, "run_times": {"this_property": ["r²SCAN single point with band energies, 9 runs (12 atoms, 648 k-points, spin-polarised): from 20 s (bands at 56 k-points) to 41 s (bands at 320 k-points) on 16 vCPUs, summing to 4.2 min.", "BoltzTraP2, band interpolation and Boltzmann transport, 4 runs (12 atoms): from 7 s (29 bands, 126 irreducible k-points) to 20 s (29 bands, 767 irreducible k-points) on 4 vCPUs (AMD EPYC), summing to 44 s.", "Together these used 70 vCPU-minutes."]}}